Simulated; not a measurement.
{"formula": "Tl2CuAsCl6", "space_group": "Fm-3m", "property": "spin–orbit splittings at the band edges", "method": {"name": "r²SCAN with spin–orbit coupling", "program": "dft", "known_error": "In our tests on 11 semiconductors with no atom heavier than tellurium, r²SCAN's split-off energies were typically 5% under the measured ones (in Carrier and Wei, arXiv:cond-mat/0403409), while its gaps are usually too narrow, and its spin splittings have had only one test against measurement (Sakano et al., arXiv:1205.3005)."}, "notes": ["The bands, and so the gap, were made self-consistent with spin–orbit coupling, with no atom moved.", "The crystal has an inversion, which with time reversal keeps every level twofold, so no band's spins are split.", "The remaining notes are on the crystal's structure and ground state.", "r²SCAN binds monovalent Cu in halides too weakly against divalent Cu and the metal, by 0.3 to 0.5 eV for each Cu atom in our tests against measurement. So it makes the real CuCl, CuBr and CuI unstable, and halides with less Cu too stable.", "r²SCAN puts Cu's and Ag's filled d levels too high, so such a compound's gap is typically 1 to 2 eV too narrow, and can close."], "structure": {"cell": {"a": 9.948}, "sites": [["Tl", "8c", 0.25, 0.25, 0.25], ["Cu", "4a", 0, 0, 0], ["As", "4b", 0.5, 0.5, 0.5], ["Cl", "24e", 0.2474, 0, 0]], "relaxed_in": "r²SCAN", "starting_structure": "a calculated one from the Open Quantum Materials Database"}, "values": {"r²SCAN_gap_without_the_coupling_eV": 0.7, "r²SCAN_gap_with_the_coupling_eV": 0.69, "valence_top_at": "X", "conduction_bottom_at": "L", "valence_spin_splitting_meV": 0, "valence_spin_splitting_coefficient_α_eV_Å": 0, "conduction_spin_splitting_meV": 0, "conduction_spin_splitting_coefficient_α_eV_Å": 0}, "ground_state": {"method": "r²SCAN", "program": "dft", "energy_above_hull_meV_per_atom": 28, "magnetic_order": "none"}, "notes_on_the_results": {"notes": ["Without the coupling, neither edge is a threefold level that lies clear of the other bands, so no split-off energy is given."]}, "run_times": {"this_property": ["r²SCAN+SOC single point with band energies (10 atoms, 4×4×4 k-mesh, with a search for the band edges over many further k-points): 9 s on 16 vCPUs (Intel Xeon)."]}}